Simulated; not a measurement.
{"material": "amorphous SiO₂/largely crystalline HfO₂ with an oxide layer of 50% Ga and 50% Po", "family": "dipole layers between amorphous silica and largely crystalline hafnia", "design": {"dopant": "Ga", "codopant": "Po", "share": 50}, "added_cations_1e14_per_cm2": {"Ga": 3.63, "Po": 3.63}, "method": "Learned potentials made this structure. NEP89 quenched the two films, and PET-MAD relaxed them, and then, with every mass set to 25 u, melted the middle of the stack at 5000 K, held it at 3200 K for 4.5 ps, cooled it to 1400 K in 9 ps and then to 100 K, and relaxed it. r²SCAN at 500 eV (PAW, Γ point, dipole correction) then relaxed it for up to 12 steps, towards 0.12 eV/Å. Atoms tagged 0 stayed where the potentials put them, and those tagged 2 moved as one body. The undoped stacks' and crystalline oxides' values were calculated beforehand in the DFT code, with the same PAW files. A threshold shift is the vacuum step of a blank, which is the same stack with a layer of HfO₂, less this stack's.", "check_against_measurements": "This method missed its check: for six elements, differences between mean shifts were 0.32 V off, where 0.25 was allowed and predicting no change gives 0.44. That supports a large change's direction, and not its size. The other quantities are unchecked. No measured shift was compared for Ga. No measured shift was compared for Po.", "limits": "There is no silicon channel, gate metal or fixed charge, and the layer was put at the interface by hand. The potentials have no explicit long-range electrostatics. PET-MAD's energies favour large dipoles more than r²SCAN's do, so it probably exaggerates differences between layers. The slab's free faces can set its gap. The melt's height is fixed by an assumed volume for each oxide, which the added thickness mostly repeats.", "note": "This is one small glass. Its step scatters from glass to glass by 0.6 to 1.2 V, depending on the layer, so only the mean of many is a prediction. A state's shares are as the DFT code divides it among the atoms, and another division would give other shares.", "zero_of_the_shifts": "The blank only adds HfO₂ to HfO₂, which should shift nothing, yet its vacuum step lies 0.26 ± 0.05 V from that of the stack with no layer, for an unknown cause. So the zero of these shifts is unsure by about that much, and those from the blank were mostly more negative than the measured ones.", "threshold_shift_of_all_cells_V": {"mean": -0.516, "standard_error": 0.066, "cells": 127, "mean_from_the_stack_with_no_layer": -0.252}, "r2SCAN": {"vacuum_step_hafnia_less_silica_eV": -0.42, "slab_gap_eV": 2.333, "highest_filled_state_shares": {"O": 0.96, "Si": 0.0, "Hf": 0.04, "Po": 0.0, "Ga": 0.0}, "lowest_empty_state_shares": {"O": 0.45, "Si": 0.01, "Hf": 0.03, "Po": 0.49, "Ga": 0.01}, "threshold_shift_V": -0.347, "largest_force_left_eV_per_angstrom": 0.053, "dopants": {"Ga": {"effective_coordination_number": 4.44, "oxygen_bond_angstrom": 1.882, "share_of_its_oxygens_on_Si": 0.29, "share_of_its_oxygens_on_Hf": 0.64}, "Po": {"effective_coordination_number": 3.7, "oxygen_bond_angstrom": 2.08, "share_of_its_oxygens_on_Si": 0.0, "share_of_its_oxygens_on_Hf": 0.87}}, "Si_O_Si_bridges": 44, "oxygens_on_one_Si": 8, "O_O_bonds": 0}, "structure_from_the_learned_potentials": {"cell_angstrom": [10.5, 10.5, 29.0], "elements": "O Si Si O O Si Si O O Si O O O O O O Si Si O O O O O Si O O O O O Si O O Si Si Si O O O O O Si O Si O O Si O Si O O O O O O Si Si Si O Si O Si O O O O O Si Si Si O O O O O Hf O O O O O Hf O Hf O Hf O O O O Hf O O O O O Hf O Hf Hf O Hf O O Hf Hf O O O O Hf O O Hf O O Hf Hf O Hf Hf O Hf Hf O O O Hf O O O O Hf O Hf O O Hf Hf O O O O O O O O Po O O Po O O O Po O O Ga Ga O O O Ga Po O O Ga", "tags": "1000100101101101111100110000111110100111001011001001100111001011001001112222122121212212112222211222212112121122122112121111112121122112221111111111111111111111111111", "positions_angstrom": [[0.067, 0.704, 12.005], [0.858, 0.258, 6.484], [0.683, 7.931, 6.136], [0.767, 7.976, 7.766], [7.867, 7.542, 10.894], [5.648, 7.048, 6.39], [1.409, 3.101, 6.549], [3.714, 4.566, 12.718], [6.904, 7.275, 5.338], [4.964, 1.792, 10.241], [8.249, 10.09, 11.403], [8.52, 2.298, 8.011], [5.207, 2.816, 11.458], [6.274, 1.509, 9.352], [2.857, 6.079, 7.856], [4.546, 0.435, 10.999], [2.808, 8.147, 11.087], [8.846, 6.402, 10.283], [10.078, 9.602, 9.739], [1.953, 9.064, 10.09], [10.346, 3.455, 6.29], [1.143, 9.414, 5.602], [0.891, 4.222, 14.52], [1.002, 2.034, 12.048], [4.306, 6.373, 5.734], [8.108, 4.556, 6.79], [7.948, 8.412, 7.423], [8.141, 2.042, 5.538], [10.266, 8.651, 12.315], [7.548, 2.515, 9.314], [1.64, 10.428, 15.203], [3.599, 7.207, 10.07], [4.954, 4.418, 11.666], [8.178, 8.204, 5.802], [7.175, 8.988, 10.888], [1.36, 10.481, 8.007], [1.685, 6.778, 5.608], [3.838, 2.415, 9.277], [6.504, 9.29, 9.45], [3.53, 9.019, 12.245], [8.206, 0.493, 6.092], [6.148, 6.028, 7.538], [0.349, 7.157, 11.959], [6.993, 0.261, 7.186], [0.159, 3.432, 12.158], [4.816, 10.025, 12.292], [1.627, 2.932, 8.136], [8.802, 3.104, 6.615], [8.169, 2.491, 10.796], [5.395, 8.51, 7.12], [6.852, 3.969, 9.041], [1.668, 2.073, 10.59], [4.714, 5.073, 10.169], [9.749, 0.4, 6.606], [2.838, 5.842, 6.262], [2.361, 3.03, 9.525], [9.854, 9.94, 11.32], [8.834, 5.101, 11.137], [6.639, 9.308, 7.855], [1.596, 1.596, 5.916], [10.293, 4.43, 13.374], [2.412, 4.269, 5.976], [6.333, 4.853, 12.37], [10.399, 6.899, 10.432], [9.667, 7.594, 5.612], [8.064, 9.692, 5.097], [3.39, 5.732, 9.427], [0.899, 9.18, 8.857], [7.376, 5.182, 8.107], [8.486, 6.133, 8.757], [1.938, 7.161, 12.048], [2.304, 4.615, 9.929], [4.545, 6.47, 22.092], [4.214, 8.219, 23.903], [3.066, 9.97, 23.477], [7.023, 4.72, 23.856], [4.275, 10.016, 16.52], [9.468, 8.223, 23.9], [7.066, 9.973, 21.897], [8.665, 9.538, 18.784], [0.402, 1.22, 22.37], [0.36, 4.586, 20.167], [5.659, 4.719, 22.378], [2.388, 1.546, 18.948], [3.069, 2.969, 23.474], [1.771, 4.725, 23.853], [0.587, 8.501, 20.174], [7.072, 6.464, 21.895], [5.83, 5.716, 17.862], [4.661, 4.136, 17.01], [4.542, 2.97, 22.084], [4.54, 9.973, 22.092], [9.793, 6.473, 22.087], [1.77, 1.22, 23.843], [9.467, 4.725, 23.903], [10.225, 8.03, 18.495], [6.53, 8.117, 17.684], [8.322, 6.47, 23.48], [5.657, 1.222, 22.382], [9.465, 1.216, 23.898], [8.32, 2.971, 23.485], [0.949, 9.837, 17.968], [1.817, 2.974, 21.89], [4.6, 8.584, 18.508], [1.854, 3.362, 19.486], [7.072, 2.97, 21.899], [0.548, 3.274, 17.985], [9.793, 2.974, 22.095], [3.053, 7.419, 18.483], [2.837, 3.653, 14.215], [9.786, 9.97, 22.082], [7.026, 8.22, 23.849], [5.426, 1.068, 15.538], [1.817, 9.967, 21.89], [1.821, 6.47, 21.89], [2.353, 6.283, 17.075], [6.837, 6.308, 19.64], [4.211, 1.224, 23.902], [6.56, 3.054, 19.643], [3.069, 6.469, 23.478], [5.674, 7.926, 20.126], [9.668, 4.696, 18.486], [1.832, 10.252, 19.805], [6.914, 0.439, 16.841], [7.999, 4.484, 19.569], [3.132, 4.938, 15.79], [0.408, 4.724, 22.376], [3.734, 9.915, 19.525], [1.773, 8.222, 23.847], [8.179, 6.131, 15.443], [8.749, 6.755, 18.952], [8.32, 9.969, 23.479], [7.023, 1.224, 23.858], [6.187, 6.802, 16.128], [6.256, 1.183, 20.274], [4.213, 4.716, 23.897], [0.406, 8.224, 22.372], [5.655, 8.221, 22.378], [3.106, 4.501, 18.354], [4.967, 0.218, 13.755], [5.653, 2.718, 17.885], [0.446, 6.226, 17.745], [9.609, 0.921, 16.314], [0.237, 1.086, 20.28], [8.715, 4.015, 13.668], [1.648, 7.692, 15.791], [9.04, 7.805, 14.73], [7.021, 2.335, 15.253], [10.312, 6.089, 13.077], [1.042, 1.082, 16.824], [4.293, 7.371, 16.116], [5.922, 4.878, 15.471], [7.158, 8.5, 15.13], [3.084, 8.97, 15.09], [8.286, 2.036, 18.748], [6.048, 9.019, 12.03], [7.805, 3.882, 11.916], [8.162, 1.955, 16.829], [2.103, 2.054, 13.22], [9.342, 8.546, 16.593], [5.625, 4.736, 20.286], [7.724, 9.379, 17.114], [8.453, 0.526, 20.157], [8.6, 3.823, 16.802], [4.084, 2.569, 15.539], [7.643, 4.153, 15.228]]}, "structure_after_r2SCAN": {"cell_angstrom": [10.5, 10.5, 29.0], "elements": "O Si Si O O Si Si O O Si O O O O O O Si Si O O O O O Si O O O O O Si O O Si Si Si O O O O O Si O Si O O Si O Si O O O O O O Si Si Si O Si O Si O O O O O Si Si Si O O O O O Hf O O O O O Hf O Hf O Hf O O O O Hf O O O O O Hf O Hf Hf O Hf O O Hf Hf O O O O Hf O O Hf O O Hf Hf O Hf Hf O Hf Hf O O O Hf O O O O Hf O Hf O O Hf Hf O O O O O O O O Po O O Po O O O Po O O Ga Ga O O O Ga Po O O Ga", "tags": "1000100101101101111100110000111110100111001011001001100111001011001001112222122121212212112222211222212112121122122112121111112121122112221111111111111111111111111111", "positions_angstrom": [[-0.023, 0.732, 11.983], [0.858, 0.258, 6.484], [0.683, 7.931, 6.136], [0.767, 7.976, 7.766], [7.808, 7.529, 10.941], [5.648, 7.048, 6.39], [1.409, 3.101, 6.549], [3.613, 4.561, 12.624], [6.904, 7.275, 5.338], [4.938, 1.787, 10.24], [8.214, 10.078, 11.386], [8.52, 2.298, 8.011], [5.216, 2.813, 11.452], [6.233, 1.518, 9.325], [2.857, 6.079, 7.856], [4.503, 0.428, 10.977], [2.75, 8.09, 11.097], [8.785, 6.395, 10.298], [10.07, 9.6, 9.728], [1.934, 9.027, 10.09], [10.346, 3.455, 6.29], [1.143, 9.414, 5.602], [0.687, 4.232, 14.523], [0.886, 2.071, 12.032], [4.306, 6.373, 5.734], [8.108, 4.556, 6.79], [7.948, 8.412, 7.423], [8.141, 2.042, 5.538], [10.243, 8.677, 12.304], [7.525, 2.505, 9.299], [1.132, 10.412, 15.046], [3.559, 7.151, 10.106], [4.893, 4.412, 11.64], [8.178, 8.204, 5.802], [7.128, 8.987, 10.894], [1.36, 10.481, 8.007], [1.685, 6.778, 5.608], [3.791, 2.421, 9.314], [6.483, 9.281, 9.447], [3.498, 8.97, 12.212], [8.206, 0.493, 6.092], [6.148, 6.028, 7.538], [0.269, 7.157, 11.989], [6.993, 0.261, 7.186], [0.045, 3.467, 12.149], [4.738, 10.022, 12.281], [1.627, 2.932, 8.136], [8.802, 3.104, 6.615], [8.129, 2.458, 10.786], [5.395, 8.51, 7.12], [6.852, 3.969, 9.041], [1.574, 2.104, 10.585], [4.688, 5.024, 10.118], [9.749, 0.4, 6.606], [2.838, 5.842, 6.262], [2.315, 3.037, 9.541], [9.818, 9.945, 11.304], [8.73, 5.074, 11.114], [6.639, 9.308, 7.855], [1.596, 1.596, 5.916], [10.106, 4.445, 13.367], [2.412, 4.269, 5.976], [6.256, 4.878, 12.357], [10.334, 6.882, 10.461], [9.667, 7.594, 5.612], [8.064, 9.692, 5.097], [3.361, 5.704, 9.415], [0.899, 9.18, 8.857], [7.376, 5.182, 8.107], [8.456, 6.161, 8.76], [1.862, 7.137, 12.076], [2.25, 4.624, 9.929], [4.051, 6.301, 21.919], [3.721, 8.051, 23.73], [2.573, 9.801, 23.304], [6.53, 4.551, 23.683], [3.748, 10.099, 16.385], [8.974, 8.054, 23.727], [6.573, 9.804, 21.724], [8.225, 9.444, 18.596], [-0.091, 1.051, 22.197], [-0.104, 4.465, 20.019], [5.166, 4.55, 22.205], [1.882, 1.433, 18.846], [2.576, 2.801, 23.301], [1.278, 4.556, 23.68], [0.08, 8.351, 19.987], [6.579, 6.295, 21.722], [5.34, 5.776, 17.743], [4.264, 4.151, 16.985], [4.049, 2.801, 21.91], [4.047, 9.804, 21.919], [9.3, 6.305, 21.914], [1.276, 1.051, 23.67], [8.974, 4.556, 23.73], [9.737, 7.944, 18.294], [6.077, 8.153, 17.487], [7.829, 6.302, 23.307], [5.164, 1.053, 22.208], [8.972, 1.047, 23.725], [7.827, 2.802, 23.312], [0.499, 9.728, 17.788], [1.323, 2.805, 21.717], [4.169, 8.476, 18.369], [1.399, 3.271, 19.337], [6.579, 2.802, 21.725], [0.104, 3.187, 17.832], [9.299, 2.805, 21.921], [2.585, 7.342, 18.315], [2.646, 3.728, 14.139], [9.293, 9.801, 21.909], [6.532, 8.051, 23.675], [5.032, 1.104, 15.524], [1.323, 9.798, 21.716], [1.328, 6.301, 21.717], [1.875, 6.256, 16.899], [6.393, 6.156, 19.546], [3.718, 1.056, 23.729], [6.153, 2.89, 19.508], [2.576, 6.3, 23.305], [5.217, 7.793, 19.968], [9.22, 4.628, 18.353], [1.363, 10.098, 19.64], [6.519, 0.434, 16.735], [7.56, 4.383, 19.457], [2.889, 5.042, 15.671], [-0.086, 4.555, 22.202], [3.27, 9.807, 19.348], [1.28, 8.053, 23.674], [7.733, 6.143, 15.202], [8.26, 6.653, 18.747], [7.827, 9.801, 23.306], [6.53, 1.056, 23.684], [5.73, 6.813, 15.967], [5.781, 1.026, 20.089], [3.72, 4.547, 23.724], [-0.087, 8.055, 22.199], [5.162, 8.052, 22.205], [2.631, 4.415, 18.2], [4.748, 0.238, 13.722], [5.282, 2.648, 17.695], [-0.025, 6.148, 17.552], [9.18, 0.902, 16.178], [-0.3, 0.877, 20.102], [8.54, 3.986, 13.637], [1.251, 7.701, 15.638], [8.504, 7.83, 14.498], [6.646, 2.344, 15.105], [10.152, 6.111, 13.081], [0.595, 1.008, 16.704], [3.896, 7.478, 15.953], [5.535, 4.863, 15.39], [6.681, 8.529, 14.95], [2.637, 9.028, 14.955], [7.88, 1.935, 18.635], [6.013, 9.057, 12.047], [7.698, 3.846, 11.882], [7.76, 1.956, 16.701], [1.977, 2.075, 13.203], [8.909, 8.495, 16.339], [5.151, 4.562, 20.087], [7.31, 9.357, 16.918], [8.008, 0.376, 20.002], [8.169, 3.823, 16.683], [3.699, 2.614, 15.485], [7.25, 4.158, 15.08]]}, "run_times": ["melt and quench of 2 cells with the learned potential PET-MAD, 64 runs (166 atoms): 2,006 to 6,921 s each on 4 vCPUs (AMD EPYC, Intel Xeon).", "r²SCAN relaxation, 128 runs (166 atoms): 451 to 1,874 s each on 16 vCPUs (AMD EPYC, Intel Xeon).", "HSE06 single point, 4 runs (166 atoms): 658 to 1,834 s each on 16 vCPUs (AMD EPYC, Intel Xeon)."]}